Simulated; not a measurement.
{"formula": "CaCuGe2O6", "space_group": "P2_1/c", "property": "orbital make-up of the electronic states", "method": {"name": "r²SCAN+U (U = 3 eV on Cu), with Löwdin's projections of the states", "program": "our DFT code", "known_error": "In our tests on eleven compounds of Cr to Ni, VASP's U, which acts on other orbitals than our DFT code's, gave the d states 1 to 9 points more of the valence edge, in one made the lowest empty state another band's, and moved the d states' centre up by up to 0.4 eV and the anion's p down by up to 0.6 in the five where those were compared, while another choice of orbitals often changes a share by 10 to 60% of itself."}, "notes": ["Our DFT code projects the states on free atoms' orbitals, made orthogonal by Löwdin's method, and our own script averages over energy, so counts and shares are approximate.", "A shell's centre is the mean energy of the middle 80% of its filled states, over all its element's atoms, and its marks are the means around their 10% and 90% points. Its count includes its share of the bonds, so a formally empty shell has one too.", "What a shell has below the lowest energy that is counted, as in the 2s bands of N, O and F, is left out, so its count can be short.", "Energies are from the valence-band top, and states are counted down to −12 eV, or −17 for Ge 4s. A shell may have gaps between its marks, so its centre is a mean and needn't be a level. Weight in a distant band can pull a mark far out, and the centre too.", "The U lowers the filled states of the shell that it acts on and raises the empty ones, so these figures depend on its size.", "The shares of the highest filled and the lowest empty state are means over any states that are degenerate with them. Those within 0.3 eV can differ, since a flatter band nearby can outweigh that state.", "The rest of the states lies in shells that aren't named, such as most elements' outer s, or in no orbital, as between the atoms. Most metals' empty p shells aren't projected on, so their neighbours' counts and shares take in part of that weight.", "The empty d shell of Ca is projected on for the shares, and not for the counts.", "The d shell of Ca is wide enough to take in part of the neighbours' states, so its weight in the filled states can be too high.", "The remaining notes are on the crystal's structure and ground state.", "In our tests on ten oxides and oxychlorides of divalent Cu, the gap in r²SCAN with a U missed measured ones by 0.4 eV on average, and was from 1.0 too narrow to 0.4 too wide.", "r²SCAN+U can choose the wrong magnetic order, or give one to a crystal that really has none."], "caution": "The crystal's structure or ground state is in some doubt; see the notes after the results.", "values": {"filled_shells": {"Cu 3d": {"electrons_per_atom": 9.2, "centre_eV": -3.04, "lower_mark_eV": -5.2, "upper_mark_eV": -0.9}, "Ge 4s": {"electrons_per_atom": 0.6, "centre_eV": -7.58, "lower_mark_eV": -8.7, "upper_mark_eV": -4.9}, "Ge 4p": {"electrons_per_atom": 1.0, "centre_eV": -4.54, "lower_mark_eV": -6.3, "upper_mark_eV": -2.2}, "O 2p": {"electrons_per_atom": 5.1, "centre_eV": -2.8, "lower_mark_eV": -6.0, "upper_mark_eV": -0.8}}, "shares_within_0.3_eV_of_the_valence_band_top_percent": {"O 2p": 68, "Cu 3d": 27, "Ge 4p": 1, "Ca 3d": 1, "the rest": 3}, "shares_within_0.3_eV_of_the_conduction_band_bottom_percent": {"Cu 3d": 67, "O 2p": 24, "Ge 4p": 2, "Ge 4s": 1, "the rest": 6}, "shares_of_the_highest_filled_state_percent": {"O 2p": 76, "Cu 3d": 20, "Ge 4p": 1, "Ca 3d": 1, "the rest": 2}, "shares_of_the_lowest_empty_state_percent": {"Cu 3d": 71, "O 2p": 19, "Ge 4p": 2, "Ge 4s": 1, "the rest": 7}}, "structure": {"cell": {"a": 10.125, "b": 9.215, "c": 5.192, "beta": 104.03}, "sites": [["Ca", "4e", 0.2146, 0.0462, 0.0283], ["Cu", "4e", 0.2742, 0.662, 0.03], ["Ge", "4e", 0.0076, 0.1487, 0.4182], ["Ge", "4e", 0.45, 0.1508, 0.6557], ["O", "4e", 0.0648, 0.5229, 0.8267], ["O", "4e", 0.1002, 0.2507, 0.6957], ["O", "4e", 0.1597, 0.68, 0.2783], ["O", "4e", 0.351, 0.0137, 0.7287], ["O", "4e", 0.3735, 0.6373, 0.7589], ["O", "4e", 0.398, 0.1915, 0.3088]], "relaxed_in": "r²SCAN+U (U = 3 eV on Cu)", "starting_structure": "a measured one from the Crystallography Open Database"}, "ground_state": {"method": "r²SCAN+U", "program": "our DFT code", "energy_above_hull_meV_per_atom": 26, "magnetic_order": "antiferromagnetic"}, "notes_on_the_results": {"notes": ["The remaining notes are on the crystal's structure and ground state.", "The electrons with a U may settle in several states, and this is the lowest that a search found in this cell."]}, "run_times": {"this_property": ["Our DFT code, r²SCAN+U single point with density of states, 2 runs (40 atoms, 45 k-points, 396-point k-mesh for the density of states, spin-polarised): 7.5 to 8.2 min each on 16 vCPUs (AMD EPYC).", "Of these, the runs added for the analysis of the shells (methods run: r²SCAN+U) used 2.2 vCPU-hours.", "Of these, the runs added for the analysis of the band edges (methods run: r²SCAN+U) used 2.0 vCPU-hours.", "A calculation may also rest on runs that weren't added for it."]}}